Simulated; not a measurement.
{"formula": "Ba3WO6", "space_group": "C2/m", "property": "electronic permittivity and Born charges", "method": {"name": "HSE06 perturbation theory, with the ions held, on the structure from r²SCAN", "program": "dft", "known_error": "In our tests of HSE06 on 19 crystals without moments, the electronic permittivity was typically 2% from the measured one, and at worst 35% too low."}, "notes": ["The indices and the reflectance, at normal incidence, hold well below the gap and above the vibrations, and the polarisability is by Clausius and Mossotti's relation. A single permittivity is a mean over directions, and the single index and the reflectance follow from the mean electronic permittivity. The principal indices are listed lowest first, and the birefringence is their spread.", "Tensors have x along a and y in the plane of a and b, and a Born tensor is that of the atom at its site's listed position, with a row for each direction of the field. An element's sites are numbered in the structure's order.", "The structure's stability wasn't tested in HSE06.", "The values leave out spin–orbit coupling.", "The remaining notes are on the crystal's structure and ground state.", "In a wide-gap oxide of Ti, V, Nb, Ta, Mo or W, the gap in r²SCAN is typically 0 to 15% below the measured edge of absorption, by our tests."], "structure": {"cell": {"a": 10.536, "b": 6.11, "c": 6.317, "beta": 123.55}, "sites": [["Ba", "2a", 0, 0, 0], ["Ba", "4i", 0.2435, 0, 0.7283], ["W", "2d", 0, 0.5, 0.5], ["O", "4i", 0.2951, 0, 0.1988], ["O", "8j", 0.0583, 0.2774, 0.3519]], "relaxed_in": "r²SCAN", "starting_structure": "a calculated one from the Alexandria database"}, "values": {"electronic_permittivity": 3.97, "refractive_index": 1.99, "principal_refractive_indices": [1.988, 1.991, 1.998], "birefringence": 0.009, "reflectance_below_the_gap": 0.11, "electronic_polarisability_Å3_per_formula_unit": 20.1, "electronic_permittivity_tensor": [[3.97, 0, 0.02], [0, 3.96, 0], [0.02, 0, 3.97]], "born_charges_e": [{"site": "Ba1", "mean": 3.2, "tensor": [[3.03, 0, -0.35], [0, 3.0, 0], [0.33, 0, 3.58]]}, {"site": "Ba2", "mean": 2.72, "tensor": [[2.67, 0, 0.01], [0, 2.79, 0], [-0.19, 0, 2.71]]}, {"site": "W", "mean": 7.54, "tensor": [[7.84, 0, 0.05], [0, 7.48, 0], [0.31, 0, 7.3]]}, {"site": "O1", "mean": -2.69, "tensor": [[-2.81, 0, -1.3], [0, -1.63, 0], [-1.33, 0, -3.62]]}, {"site": "O2", "mean": -2.7, "tensor": [[-2.64, 1.07, 0.72], [1.05, -3.2, -0.8], [0.6, -0.74, -2.26]]}]}, "ground_state": {"method": "r²SCAN", "program": "dft", "energy_above_hull_meV_per_atom": 30, "magnetic_order": "none"}, "notes_on_the_results": {"notes": ["The remaining notes are on the crystal's structure and ground state.", "The crystal lies 30 meV per atom above another structure of this formula, one built by analogy with a form of Sr₃WO₆, in space group P1."]}, "run_times": {"this_property": ["HSE06 single point (10 atoms, 16 k-points): 9 s on 16 vCPUs (AMD EPYC).", "HSE06 DFPT permittivity and Born charges with their ground state (10 atoms, 16 k-points, 144-point k-mesh for the field's response in a reduced basis, 384-point k-mesh for the sum of the electric susceptibility, 2×2×2 k-mesh for the exact exchange in that response): 23 min on 16 vCPUs (AMD EPYC).", "Together these used 6.1 vCPU-hours."]}}